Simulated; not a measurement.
{"formula": "InVO4", "space_group": "C2/m", "property": "pair of antisites", "of": {"defect": "In and V on each other's sites", "charge": 0}, "method": {"name": "r²SCAN supercell, relaxed in a fixed cell", "program": "dft", "known_error": "It wasn't checked against measurement; in seven tests a larger cell changed it by up to 0.34 eV, and may change it by more where the two atoms aren't neighbours or leave their sites."}, "notes": ["Two nearby atoms of unlike elements, from among In and V, were exchanged in a supercell of 96 atoms that repeats every 10.9 Å, and all atoms were relaxed in the fixed cell.", "Only the neutral defect was calculated, though in a crystal with a gap a charged one may cost less.", "An element's sites are numbered in the order in which the structure lists them.", "The remaining notes are on the crystal's structure and ground state.", "A real form can lie above another if it is made at high pressure or temperature. DFT can also misrank two forms, as r²SCAN puts rutile above anatase, and hcp Co above bcc.", "In our tests on thirteen oxides of pentavalent V, the gap in r²SCAN was from 13% narrower than the measured one to 30% wider, and more often wider."], "values": {"energy_to_exchange_two_nearby_atoms_eV": 2.85}, "structure": {"cell": {"a": 10.305, "b": 9.43, "c": 7.059, "beta": 104.82}, "sites": [["In", "4g", 0, 0.1875, 0], ["In", "4i", 0.2111, 0, 0.3684], ["V", "4h", 0, 0.252, 0.5], ["V", "4i", 0.2732, 0, 0.9051], ["O", "4i", 0.1412, 0, 0.0388], ["O", "4i", 0.2067, 0, 0.6622], ["O", "8j", 0.048, 0.1554, 0.313], ["O", "8j", 0.1324, 0.3498, 0.6078], ["O", "8j", 0.1402, 0.3512, 0.0269]], "relaxed_in": "r²SCAN", "starting_structure": "a calculated one from the Materials Project"}, "ground_state": {"method": "r²SCAN", "program": "dft", "energy_above_hull_meV_per_atom": 24, "magnetic_order": "none"}, "notes_on_the_results": {"notes": ["The cheapest pair is In2–V1 (3.71 Å), whose exchange takes 2.85 eV.", "The mean distance to the atoms that were nearest to each site goes from 2.16 to 1.94 Å with V on In2's site (6 O, which end at 1.63 to 2.20 Å) and from 1.72 to 2.06 Å with In on V1's site (4 O, which end at 1.97 to 2.23 Å). The distances that shorten by 0.4 Å or more, to under 3.6 Å, are 1 O–V from 2.12 to 1.63 Å, 1 O–V from 3.61 to 3.05 Å, 3 O–O from 3.17 to 2.70 Å, 3 O–O from 3.25 to 2.80 Å, 1 O–O from 3.56 to 3.05 Å and 2 O–O from 4.02 to 3.44 Å.", "The crystal's gap in r²SCAN is 3.35 eV, and the swap leaves 4.0 electrons in it, about 0.6 eV above the valence band, and 2.0 empty states in it, about 2.0 eV above the valence band, and 4.0 empty states in it, about 2.6 eV above the valence band. Further empty levels lie down to about 0.1 eV under the conduction band.", "A learned potential (PET-OMat) finds the crystal itself ready to distort, which may be its own error, so DFT started from the undistorted crystal. Other minima weren't looked for, and one may be lower. Also relaxed: In2–V2 (3.68 Å), 0.43 eV higher; In1–V2 (3.71 Å), 0.50 eV higher; In1–V1 (3.58 Å), 0.82 eV higher; In2–V1 (3.50 Å), 1.27 eV higher; In1–V2 (3.53 Å), 1.42 eV higher; In2–V2 (3.49 Å), 2.00 eV higher.", "The remaining notes are on the crystal's structure and ground state.", "The crystal lies 24 meV per atom above another structure of this formula, a measured one (COD 2106117) in space group Cmcm."]}, "run_times": {"this_property": ["The learned potential PET-OMat, relaxations of a supercell with an antisite pair (96 atoms, 7 defect positions): 2.5 min on 16 vCPUs (AMD EPYC).", "r²SCAN relaxation in a fixed cell, 8 runs (96 atoms, 6 k-points): from 54 s (6 steps) to 2.3 min (13 steps) on 16 vCPUs (AMD EPYC), summing to 13 min.", "r²SCAN single point, 17 runs: from 6 s (24 atoms, 72 k-points) to 86 s (96 atoms, 6 k-points, spin-polarised) on 16 vCPUs (AMD EPYC), summing to 16 min.", "r²SCAN single point (24 atoms, 24 k-points): 18 s on 4 vCPUs (AMD EPYC).", "Together these used 8.5 vCPU-hours.", "Its runs, timed or not, include those on the perfect crystal."]}}